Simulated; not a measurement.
{"formula": "LiBrCl4", "space_group": "P-1", "property": "effective masses", "method": {"name": "r²SCAN+rVV10 without spin–orbit coupling or phonons, as the bare bands' conductivity masses, averaged over each edge's carriers at 300 K", "program": "The DFT code and BoltzTraP2 26.3.1", "known_error": "We have no test on bands as narrow as its holes', whose masses depend strongly on the functional, and whose real carriers often hop as small polarons, while in our tests the electrons' masses of 12 semiconductors were 8% off HSE06's."}, "notes": ["A carrier's mass is the harmonic mean over directions.", "The distance to the next band is the least at one k-point, among the states within 0.1 eV of the edge.", "Values are capped at 50 mₑ. A heavier mass is only rough, and the interpolation's noise can make it far too light.", "Coordinates of k are in the reciprocal axes of the conventional cell.", "The remaining notes are on the crystal's structure and ground state.", "The gap of a halide in r²SCAN+rVV10 is typically 25 to 35% too narrow, by our tests."], "caution": "The crystal's structure or ground state is in some doubt; see the notes after the results.", "structure": {"cell": {"a": 5.922, "b": 7.706, "c": 7.875, "alpha": 87.71, "beta": 112.73, "gamma": 114.71}, "sites": [["Li", "2i", 0.2261, 0.1923, -0.044], ["Br", "2i", 0.139, 0.8425, 0.6226], ["Cl", "2i", 0.1516, 0.8635, -0.0507], ["Cl", "2i", 0.1667, 0.8415, 0.3412], ["Cl", "2i", 0.5623, 0.4067, 0.8119], ["Cl", "2i", 0.3964, 0.605, 0.728]], "relaxed_in": "r²SCAN+rVV10", "starting_structure": "a calculated one from the Alexandria database"}, "values": {"electron_mass_mₑ": 0.58, "electron_masses_by_direction_mₑ": {"along c": 0.2, "at 12° from [1−10]": 3.3, "at 23° from the normal to the bc plane": "over 50"}, "electron_mass_within_layers_mₑ": 0.4, "electron_density_of_states_mass_mₑ": 4.8, "effective_density_of_conduction_states_at_300_K_per_cm3": 2.6e+20, "conduction_bottom_at": "near k = (−0.12, 0.3, 0.49)", "distance_to_the_next_conduction_band_eV": 0.0, "hole_mass_mₑ": 6.9, "hole_masses_by_direction_mₑ": {"at 6° from c": 3.0, "at 12° from b": 12, "at 11° from the normal to the bc plane": "over 50"}, "hole_mass_within_layers_mₑ": 5.4, "hole_density_of_states_mass_mₑ": 10, "effective_density_of_valence_states_at_300_K_per_cm3": 8.4e+20, "valence_top_at": "zone-boundary point k = (0, 0, 0.5)", "distance_to_the_next_valence_band_eV": 0.01}, "ground_state": {"method": "r²SCAN+rVV10", "program": "dft", "energy_above_hull_meV_per_atom": 60, "magnetic_order": "none"}, "notes_on_the_results": {"notes": ["Electrons, whose edge lies at a point near k = (−0.12, 0.3, 0.49): 0.20 mₑ along c, 3.26 at 12° from [1−10] and 110 at 23° from the normal to the bc plane, with a harmonic mean of 0.58. Within the layers the mass runs from 0.20 mₑ along c to 17.3 at 17° from the normal to the ac plane, with a harmonic mean of 0.40. Their density-of-states mass, with all bands and valleys, is 4.81 mₑ. At the edge's own wavevector, the next band lies 0.07 eV higher. Among the states within 0.1 eV of the edge, that vertical distance falls to zero.", "Holes, whose edge lies at the zone-boundary point k = (0, 0, 0.5): 2.99 mₑ at 6° from c, 11.8 at 12° from b and 64 at 11° from the normal to the bc plane, with a harmonic mean of 6.90. Within the layers the mass runs from 3.00 mₑ at 3° from c to 25.0 at 17° from the normal to the ac plane, with a harmonic mean of 5.36. Their density-of-states mass, with all bands and valleys, is 10.4 mₑ. At the edge's own wavevector, the next band lies 0.13 eV lower. Among the states within 0.1 eV of the edge, that vertical distance falls to about 0.01 eV.", "The remaining notes are on the crystal's structure and ground state.", "The crystal's relaxation moved far from the starting structure."]}, "run_times": {"this_property": ["r²SCAN+rVV10 single point with band energies, 5 runs (12 atoms, 36 k-points): from 5 s (bands at 106 k-points) to 21 s (bands at 320 k-points) on 16 vCPUs, summing to 64 s.", "r²SCAN+rVV10 single point with band energies (12 atoms, 36 k-points, bands at 1 k-point): 15 s on 4 vCPUs (Intel Xeon).", "BoltzTraP2, band interpolation and Boltzmann transport (12 atoms, 9 bands, 623 irreducible k-points): 17 s on 4 vCPUs (Intel Xeon).", "Together these used 19 vCPU-minutes."]}}